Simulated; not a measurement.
{"formula": "SrRh2", "space_group": "Fd-3m", "property": "shifts of the vibrations at Γ with pressure", "method": {"name": "harmonic modes at Γ, from force constants by displacements in r²SCAN, in cells with 2% less and more volume, with the shape and atoms relaxed, in the same magnetic order", "program": "The DFT code, with our own scripts for the modes and their slopes", "known_error": "In our only test on a metal, Sb, the slope was nearly twice the measured one, while in 14 insulators without moments, half of 62 measured slopes, all under 10 cm⁻¹ per GPa, were met within 0.4."}, "notes": ["A Grüneisen parameter is −d ln ν/d ln V, and a slope is that times the frequency over the bulk modulus, both at zero pressure and 0 K.", "In our tests, two codes' Grüneisen parameters differed by up to 0.15 for lines above 170 cm⁻¹, and mostly by up to 0.4 for those from 90 to 150, and none under 90 was compared. For a line near 90 cm⁻¹ that pressure softens fast, they were −5.9 and −4.4.", "In our tests on 20 non-magnetic metals in r²SCAN, 1.5 times the k-points along each axis changed the highest line's Grüneisen parameter by 3% or less in 18, and by 10 and 14% in the other two.", "The k-points can move a metal's low modes far: in our tests a denser mesh raised one by half in one metal, and made a large imaginary one real in another."], "caution": "Some of these results are doubtful; see the notes after them.", "values": {"highest_mode_slope_cm-1_per_GPa": 5.5, "highest_mode_gruneisen_parameter": 3.01, "least_gruneisen_parameter_of_modes_from_50_cm-1": -0.2, "modes": [{"frequency_cm-1": 79, "symmetry": "T1u", "allowed_in": "infrared", "gruneisen_parameter": 6.1, "slope_cm-1_per_GPa": 4.1, "kinetic_energy_and_motion": "Rh 80%, Sr 20%"}, {"frequency_cm-1": 110, "symmetry": "Eu", "allowed_in": "neither Raman nor infrared", "gruneisen_parameter": 2.1, "slope_cm-1_per_GPa": 1.9, "kinetic_energy_and_motion": "Rh 100%"}, {"frequency_cm-1": 117, "symmetry": "T2u", "allowed_in": "neither Raman nor infrared", "gruneisen_parameter": -0.2, "slope_cm-1_per_GPa": -0.2, "kinetic_energy_and_motion": "Rh 100%"}, {"frequency_cm-1": 152, "symmetry": "T1u", "allowed_in": "infrared", "gruneisen_parameter": 2.3, "slope_cm-1_per_GPa": 3.0, "kinetic_energy_and_motion": "Sr 51%, Rh 49%"}, {"frequency_cm-1": 153, "symmetry": "T2g", "allowed_in": "Raman", "gruneisen_parameter": 1.1, "slope_cm-1_per_GPa": 1.4, "kinetic_energy_and_motion": "Sr 100%"}, {"frequency_cm-1": 216, "symmetry": "A2u", "allowed_in": "neither Raman nor infrared", "gruneisen_parameter": 3.01, "slope_cm-1_per_GPa": 5.5, "kinetic_energy_and_motion": "Rh 100%"}], "bulk_modulus_GPa": 118}, "structure": {"origin_choice": 2, "cell": {"a": 7.694}, "sites": [["Sr", "8a", 0.125, 0.125, 0.125], ["Rh", "16d", 0.5, 0.5, 0.5]], "relaxed_in": "r²SCAN", "starting_structure": "a measured one from the Crystallography Open Database"}, "ground_state": {"method": "r²SCAN", "program": "dft", "energy_above_hull_meV_per_atom": 0, "magnetic_order": "ferromagnetic"}, "notes_on_the_results": {"notes": ["If it's really a metal, free electrons largely hide the infrared lines.", "A separate calculation of its harmonic spectrum, by frozen waves, found no imaginary mode at its own wavevectors.", "The remaining notes are on the crystal's structure and ground state.", "DFT often gives a metal weak moments that the real one lacks, so this one's may not be real."]}, "run_times": {"this_property": ["r²SCAN relaxation in a fixed cell, 3 runs (6 atoms, 9×9×9 k-mesh, spin-polarised, 1 step): 5 to 13 s each on 16 vCPUs, summing to 24 s.", "r²SCAN finite-difference Γ-point phonons with their ground state, 3 runs (6 atoms, 9×9×9 k-mesh, spin-polarised): 41 to 47 s each on 16 vCPUs, summing to 2.2 min.", "Together these used 41 vCPU-minutes."]}}